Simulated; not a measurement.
{"case": "Sn in place of Al or Ga at the interface of Al₀.₂₅Ga₀.₇₅N on GaN(0001)", "method": "The results below are calculated by density functional theory, and not measured. Each follows the name of its functional. The learned potential PET-MAD relaxed 101 starting structures. From its lowest and displacements of the best, r²SCAN in our DFT code (PAW, 500 eV, Gaussian smearing of 0.1 eV) relaxed 22 to 0.02 eV/Å on a shifted 4×4 k-mesh, and gave the listed sites' values on 10×10. The cell keeps the clean superlattice's size. HSE06, also in our DFT code, ran on the whole cell at r²SCAN's structures. Its value is its difference from r²SCAN on 4×4, added to r²SCAN's. Taking that on 3×3 instead moves the energies and shifts that are given by up to 0.01 eV. Band edges are the bulk crystal's in the same functional, placed in the cell by the potential at its atoms. For the lower density, only each region's lowest site, and any undistorted rival of a distorted one, were relaxed again by r²SCAN in a wider cell, with spin where they had it and values on 5×5. The meshes leave a change of under about 0.03 eV between the densities unresolved. A site has spin only where a moment is given. Nothing has spin–orbit coupling.", "check_against_measurements": "Eight partition energies, of B, P and As between Si or Ge and SiGe and of Be and Zn at junctions on GaAs and InP, were compared with values worked out from measured concentrations, after scaling to the measured alloy where that differed. r²SCAN had the preferred side right in all eight and missed them by 0.05 eV (root mean square), and HSE06 by 0.07 eV, against 0.12 eV for guessing no preference. Arsenic was tested only against Ge, and the values on Si are means over two ordered alloys, of which that with 25% Ge gave P no preference. No measurement tested the segregation energies to the interface itself, the shifts, the offsets, any interstitial, any other dopant or host, or any other sort of junction.", "numerical_checks": "In 13 cases at such junctions, r²SCAN single points in VASP came within 0.02 eV of our DFT code's for one segregation energy each and any shift, and a finer k-mesh moved those by up to 0.02 eV. A longer search found no lower site for that energy. In eight more, with Li, Na, Cu, Br, Tl, Pb, Sc and Cd, r²SCAN in VASP came within 0.03 eV.", "limits": "This is one ordered interface at 0 K, with one dopant atom in each cell. It has no steps, dislocations, vacancies, clusters or second phases, which can dominate a real sample, and nothing tests whether so much of the dopant would dissolve.", "interface": "Calculated figures here are r²SCAN's, unless another method is named. The cell is a coherent (0001) superlattice of 23 Å of GaN and 23 Å of Al₀.₂₅Ga₀.₇₅N, in the wurtzite structure, at r²SCAN's lattice constant of GaN (a = 3.183 Å). The Al₀.₂₅Ga₀.₇₅N is stretched by 0.7% in the plane. The Al₀.₂₅Ga₀.₇₅N is an ordered stand-in for the random alloy, in which every N has one Al and three Ga neighbours. The two interfaces have opposite polarisation charges, and the doped one, in the cell's middle, has the Al₀.₂₅Ga₀.₇₅N on the Ga-polar face. In the clean cell no carriers screen those charges, so an electron's energy changes by −0.09 eV/nm upwards through the GaN and by +0.09 through the Al₀.₂₅Ga₀.₇₅N. These fields depend on the layers' thicknesses, and a dopant's carriers can screen them. The atoms and the period were relaxed in r²SCAN from the ideal lattice's sites. No intermixed or stepped interface was tried, and there are no dislocations.", "definitions": "The segregation energy is that of the cell with Sn on the lowest site found at the interface, less that with it on the lowest found in one side's interior, both in place of Al or Ga. It is negative where the dopant prefers the interface, which reaches from about 3.8 Å under the boundary to 2.6 Å over it. The boundary is the height at which GaN, below, meets Al₀.₂₅Ga₀.₇₅N. The energies in sites count from that lowest site at the interface. Every cell is neutral and has one dopant, so in an interior too the dopants form a sheet. Its carriers can pass to the other side, 1 to 2 nm away, so that reference isn't a bulk crystal's at a set Fermi level. The shift is the rise that the dopant gives to the bands of Al₀.₂₅Ga₀.₇₅N against those of GaN, from the electrostatic potential at each side's deep atoms, followed along its slope to the boundary. Only one of the cell's two interfaces is doped. An offset is the edge of Al₀.₂₅Ga₀.₇₅N less that of GaN. Sites that replace different atoms are compared at the chemical potentials that the crystals GaN and AlGa₃N₄ set. It wasn't tried in place of N or as an interstitial, where it may lie lower.", "warnings": ["Some of these results are doubtful; see the notes after them."], "dopant_density_in_1e14_per_cm2": 2.85, "segregation_energy_eV": {"from the interior of GaN": {"r2SCAN": 0.03, "HSE06": 0.03}, "from the interior of Al₀.₂₅Ga₀.₇₅N": {"r2SCAN": -0.06, "HSE06": -0.07}}, "band_offset_shift_eV": {"r2SCAN": null, "HSE06": null}, "lowest_site_at_the_interface": {"relaxed_in": "r2SCAN", "place": "the third atomic layer of GaN", "sort": "in place of Ga", "height_over_the_boundary_A": -3.6, "neighbours": "4 N at 2.06 to 2.09 Å", "replaces_atom": 61}, "partition_energy_eV": {"inside Al₀.₂₅Ga₀.₇₅N less inside GaN": {"r2SCAN": 0.09, "HSE06": 0.09}}, "band_offsets_eV": {"r2SCAN": {"clean": {"valence": -0.21, "conduction": 0.32}}, "HSE06": {"clean": {"valence": -0.21, "conduction": 0.3}}}, "at_a_lower_density_in_r2SCAN": {"dopant_density_in_1e14_per_cm2": 0.95, "segregation_energy_eV": {"from the interior of GaN": 0.05, "from the interior of Al₀.₂₅Ga₀.₇₅N": -0.06}, "band_offset_shift_eV": null, "neighbours_at_the_interface": "4 N at 2.05 to 2.07 Å"}, "sites": [{"relaxed_in": "r2SCAN", "place": "the interior of GaN", "sort": "in place of Ga", "height_over_the_boundary_A": -11.3, "neighbours": "4 N at 2.05 to 2.08 Å", "replaces_atom": 37, "counts_as_the_interface": false, "energy_eV": {"r2SCAN": -0.03, "HSE06": -0.03}}, {"relaxed_in": "r2SCAN", "place": "the fifth atomic layer of GaN", "sort": "in place of Ga", "height_over_the_boundary_A": -6.2, "neighbours": "4 N at 2.05 to 2.08 Å", "replaces_atom": 53, "counts_as_the_interface": false, "energy_eV": {"r2SCAN": -0.01}}, {"relaxed_in": "r2SCAN", "place": "the third atomic layer of GaN", "sort": "in place of Ga", "height_over_the_boundary_A": -3.6, "neighbours": "4 N at 2.06 to 2.09 Å", "replaces_atom": 61, "counts_as_the_interface": true, "energy_eV": {"r2SCAN": 0.0, "HSE06": 0.0}, "band_offset_shift_eV": {"r2SCAN": null, "HSE06": null}}, {"relaxed_in": "r2SCAN", "place": "the first atomic layer of GaN", "sort": "in place of Ga", "height_over_the_boundary_A": -1.0, "neighbours": "4 N at 2.05 to 2.08 Å", "replaces_atom": 71, "counts_as_the_interface": true, "energy_eV": {"r2SCAN": 0.06}, "band_offset_shift_eV": {"r2SCAN": null}}, {"relaxed_in": "r2SCAN", "place": "the first atomic layer of GaN", "sort": "in place of Ga", "height_over_the_boundary_A": -1.0, "neighbours": "4 N at 2.06 to 2.10 Å", "replaces_atom": 69, "counts_as_the_interface": true, "energy_eV": {"r2SCAN": 0.04, "HSE06": 0.03}, "band_offset_shift_eV": {"r2SCAN": null, "HSE06": null}}, {"relaxed_in": "r2SCAN", "place": "the second atomic layer of Al₀.₂₅Ga₀.₇₅N", "sort": "in place of Ga", "height_over_the_boundary_A": 1.6, "neighbours": "4 N at 2.06 to 2.09 Å", "replaces_atom": 77, "counts_as_the_interface": true, "energy_eV": {"r2SCAN": 0.06}, "band_offset_shift_eV": {"r2SCAN": null}}, {"relaxed_in": "r2SCAN", "place": "the interior of Al₀.₂₅Ga₀.₇₅N", "sort": "in place of Al", "height_over_the_boundary_A": 11.9, "neighbours": "4 N at 2.05 to 2.08 Å", "replaces_atom": 111, "counts_as_the_interface": false, "energy_eV": {"r2SCAN": 0.11}}, {"relaxed_in": "r2SCAN", "place": "the interior of Al₀.₂₅Ga₀.₇₅N", "sort": "in place of Ga", "height_over_the_boundary_A": 11.9, "neighbours": "4 N at 2.06 to 2.09 Å", "replaces_atom": 109, "counts_as_the_interface": false, "energy_eV": {"r2SCAN": 0.06, "HSE06": 0.07}}], "change_in_an_electrons_potential_energy": {"about": "In r²SCAN, with the dopant on that lowest site: the median over the other atoms in slices of 4 Å, against the deep atoms of GaN.", "height_over_the_boundary_A": [-22, -18, -14, -10, -6, -2, 2, 6, 10, 14, 18, 22], "eV": [0.2, 0.17, 0.09, -0.03, -0.34, -0.41, -0.19, 0.0, 0.1, 0.16, 0.19, 0.2]}, "why_null": ["For r²SCAN's shift, HSE06's shift, the lower density's shift and a shift in sites: the doped cell has a partly filled band or bent bands, so that the shift depends on where it's read."], "structures": {"about": "Cartesian positions in Å, both relaxed in r²SCAN. The doped one has the lowest site at the interface, and began from PET-MAD's relaxed structure. Atoms count from 1.", "cell": [[6.3656, 0.0, 0.0], [-3.1828, 5.5127, 0.0], [0.0, 0.0, 46.383]], "boundary_z": 23.05, "clean": ["N -0.001 1.840 0.713", "N -1.591 4.593 0.712", "N 3.182 1.838 0.668", "N 1.589 4.593 0.713", "Ga 1.595 0.922 1.338", "Ga 4.768 0.922 1.338", "Ga -0.001 3.675 1.350", "Ga 3.181 3.670 1.338", "N 1.592 0.920 3.293", "N 4.771 0.920 3.293", "N -0.001 3.675 3.301", "N 3.181 3.673 3.293", "Ga -0.001 1.837 3.931", "Ga -1.594 4.595 3.931", "Ga 3.181 1.838 3.934", "Ga 1.591 4.595 3.931", "N -0.001 1.837 5.886", "N -1.593 4.594 5.886", "N 3.181 1.838 5.888", "N 1.591 4.594 5.886", "Ga 1.590 0.919 6.523", "Ga 4.773 0.919 6.524", "Ga -0.001 3.675 6.521", "Ga 3.181 3.676 6.523", "N 1.590 0.919 8.478", "N 4.773 0.919 8.478", "N -0.002 3.675 8.477", "N 3.181 3.675 8.478", "Ga -0.001 1.838 9.114", "Ga -1.593 4.594 9.114", "Ga 3.181 1.838 9.114", "Ga 1.590 4.594 9.114", "N -0.001 1.838 11.069", "N -1.593 4.594 11.069", "N 3.182 1.838 11.069", "N 1.590 4.594 11.069", "Ga 1.590 0.919 11.705", "Ga 4.773 0.919 11.706", "Ga -0.002 3.675 11.706", "Ga 3.181 3.675 11.705", "N 1.590 0.919 13.660", "N 4.773 0.919 13.660", "N -0.001 3.676 13.660", "N 3.181 3.676 13.660", "Ga -0.001 1.838 14.297", "Ga -1.593 4.594 14.297", "Ga 3.182 1.838 14.297", "Ga 1.590 4.594 14.297", "N -0.001 1.838 16.252", "N -1.592 4.594 16.251", "N 3.181 1.838 16.251", "N 1.590 4.594 16.252", "Ga 1.590 0.919 16.888", "Ga 4.773 0.919 16.888", "Ga -0.001 3.676 16.890", "Ga 3.181 3.676 16.888", "N 1.590 0.919 18.842", "N 4.773 0.919 18.842", "N -0.001 3.676 18.845", "N 3.181 3.676 18.842", "Ga -0.001 1.837 19.480", "Ga -1.594 4.595 19.480", "Ga 3.181 1.838 19.478", "Ga 1.591 4.595 19.480", "N -0.001 1.835 21.436", "N -1.595 4.596 21.436", "N 3.181 1.838 21.430", "N 1.593 4.596 21.436", "Ga 1.592 0.920 22.075", "Ga 4.771 0.920 22.074", "Ga -0.001 3.675 22.064", "Ga 3.182 3.674 22.075", "N 1.621 0.937 24.034", "N 4.742 0.937 24.034", "N -0.001 3.675 24.010", "N 3.182 3.640 24.034", "Ga -0.001 1.838 24.651", "Ga -1.592 4.594 24.651", "Al 3.182 1.838 24.638", "Ga 1.590 4.594 24.651", "N 0.000 1.873 26.607", "N -1.561 4.576 26.607", "N 3.182 1.838 26.532", "N 1.560 4.576 26.607", "Ga 1.597 0.923 27.211", "Ga 4.767 0.923 27.212", "Al 0.000 3.675 27.207", "Ga 3.182 3.668 27.211", "N 1.624 0.938 29.168", "N 4.741 0.938 29.168", "N 0.000 3.675 29.098", "N 3.182 3.637 29.168", "Ga 0.000 1.844 29.773", "Ga -1.586 4.591 29.772", "Al 3.183 1.838 29.773", "Ga 1.586 4.591 29.773", "N 0.000 1.875 31.730", "N -1.559 4.575 31.729", "N 3.183 1.838 31.663", "N 1.559 4.575 31.730", "Ga 1.597 0.922 32.336", "Ga 4.769 0.922 32.336", "Al 0.000 3.675 32.334", "Ga 3.183 3.669 32.336", "N 1.624 0.938 34.292", "N 4.742 0.938 34.292", "N 0.000 3.675 34.224", "N 3.183 3.638 34.292", "Ga 0.000 1.844 34.898", "Ga -1.586 4.591 34.898", "Al 3.183 1.838 34.897", "Ga 1.586 4.591 34.898", "N 0.000 1.876 36.855", "N -1.559 4.575 36.855", "N 3.183 1.838 36.787", "N 1.559 4.575 36.855", "Ga 1.596 0.922 37.460", "Ga 4.769 0.922 37.460", "Al 0.000 3.675 37.459", "Ga 3.182 3.669 37.460", "N 1.623 0.938 39.417", "N 4.742 0.938 39.417", "N 0.000 3.676 39.350", "N 3.182 3.638 39.417", "Ga 0.000 1.844 40.023", "Ga -1.586 4.591 40.023", "Al 3.182 1.838 40.020", "Ga 1.586 4.591 40.023", "N -0.001 1.876 41.980", "N -1.559 4.575 41.980", "N 3.182 1.838 41.909", "N 1.558 4.575 41.980", "Ga 1.597 0.923 42.584", "Ga 4.767 0.923 42.584", "Al -0.001 3.675 42.585", "Ga 3.182 3.668 42.584", "N 1.625 0.939 44.540", "N 4.738 0.939 44.540", "N -0.001 3.675 44.478", "N 3.182 3.635 44.540", "Ga -0.001 1.842 45.144", "Ga -1.589 4.592 45.143", "Al 3.182 1.838 45.152", "Ga 1.587 4.592 45.144"], "doped": ["N -0.001 1.848 0.740", "N -1.591 4.601 0.740", "N 3.182 1.846 0.695", "N 1.589 4.601 0.740", "Ga 1.596 0.930 1.360", "Ga 4.768 0.930 1.360", "Ga -0.001 3.684 1.372", "Ga 3.182 3.678 1.360", "N 1.593 0.929 3.312", "N 4.771 0.928 3.312", "N -0.001 3.684 3.320", "N 3.182 3.682 3.312", "Ga -0.001 1.845 3.943", "Ga -1.593 4.603 3.944", "Ga 3.182 1.846 3.947", "Ga 1.592 4.603 3.944", "N 0.000 1.845 5.897", "N -1.592 4.603 5.897", "N 3.183 1.846 5.899", "N 1.592 4.603 5.897", "Ga 1.591 0.927 6.526", "Ga 4.774 0.927 6.526", "Ga 0.000 3.684 6.524", "Ga 3.183 3.684 6.527", "N 1.591 0.927 8.481", "N 4.774 0.927 8.481", "N 0.000 3.683 8.479", "N 3.183 3.684 8.482", "Ga 0.000 1.846 9.106", "Ga -1.591 4.603 9.106", "Ga 3.183 1.845 9.106", "Ga 1.590 4.603 9.106", "N 0.000 1.846 11.064", "N -1.590 4.603 11.064", "N 3.183 1.844 11.064", "N 1.590 4.603 11.064", "Ga 1.591 0.927 11.687", "Ga 4.775 0.927 11.687", "Ga 0.000 3.682 11.687", "Ga 3.183 3.683 11.680", "N 1.590 0.928 13.651", "N 4.776 0.928 13.651", "N 0.000 3.682 13.651", "N 3.183 3.684 13.637", "Ga 0.000 1.846 14.275", "Ga -1.596 4.599 14.261", "Ga 3.183 1.851 14.261", "Ga 1.596 4.599 14.261", "N 0.000 1.845 16.258", "N -1.599 4.596 16.225", "N 3.183 1.855 16.225", "N 1.600 4.596 16.226", "Ga 1.609 0.917 16.831", "Ga 4.758 0.917 16.831", "Ga 0.000 3.702 16.833", "Ga 3.183 3.683 16.877", "N 1.668 0.881 18.805", "N 4.700 0.883 18.806", "N -0.001 3.768 18.809", "N 3.183 3.683 18.857", "Sn 0.002 1.843 19.532", "Ga -1.600 4.597 19.524", "Ga 3.183 1.853 19.522", "Ga 1.599 4.598 19.524", "N -0.002 1.841 21.620", "N -1.594 4.603 21.486", "N 3.181 1.842 21.481", "N 1.590 4.603 21.486", "Ga 1.616 0.912 22.190", "Ga 4.746 0.912 22.190", "Ga -0.002 3.710 22.178", "Ga 3.181 3.680 22.151", "N 1.628 0.939 24.131", "N 4.733 0.938 24.131", "N -0.002 3.690 24.107", "N 3.180 3.644 24.108", "Ga -0.002 1.845 24.739", "Ga -1.597 4.598 24.755", "Al 3.180 1.847 24.742", "Ga 1.592 4.597 24.755", "N -0.003 1.880 26.688", "N -1.565 4.582 26.698", "N 3.180 1.847 26.623", "N 1.559 4.582 26.698", "Ga 1.594 0.930 27.303", "Ga 4.766 0.930 27.303", "Al -0.003 3.681 27.298", "Ga 3.180 3.675 27.310", "N 1.621 0.945 29.250", "N 4.738 0.945 29.250", "N -0.003 3.681 29.181", "N 3.180 3.644 29.255", "Ga -0.003 1.851 29.858", "Ga -1.588 4.597 29.858", "Al 3.180 1.844 29.858", "Ga 1.582 4.597 29.858", "N -0.003 1.882 31.806", "N -1.561 4.582 31.807", "N 3.180 1.844 31.740", "N 1.555 4.582 31.807", "Ga 1.594 0.928 32.413", "Ga 4.766 0.928 32.413", "Al -0.003 3.682 32.411", "Ga 3.180 3.675 32.412", "N 1.621 0.944 34.362", "N 4.739 0.944 34.362", "N -0.003 3.682 34.294", "N 3.180 3.644 34.362", "Ga -0.003 1.851 34.967", "Ga -1.589 4.598 34.966", "Al 3.180 1.845 34.965", "Ga 1.583 4.598 34.966", "N -0.003 1.882 36.916", "N -1.562 4.582 36.916", "N 3.180 1.845 36.849", "N 1.556 4.582 36.916", "Ga 1.594 0.929 37.520", "Ga 4.766 0.929 37.520", "Al -0.003 3.682 37.519", "Ga 3.180 3.676 37.520", "N 1.621 0.945 39.470", "N 4.739 0.945 39.470", "N -0.002 3.683 39.403", "N 3.180 3.645 39.470", "Ga -0.002 1.852 40.074", "Ga -1.588 4.598 40.074", "Al 3.180 1.845 40.070", "Ga 1.583 4.598 40.074", "N -0.002 1.883 42.025", "N -1.561 4.583 42.025", "N 3.181 1.845 41.954", "N 1.557 4.583 42.025", "Ga 1.596 0.931 42.626", "Ga 4.766 0.931 42.626", "Al -0.002 3.683 42.627", "Ga 3.181 3.675 42.626", "N 1.625 0.947 44.576", "N 4.738 0.947 44.576", "N -0.001 3.683 44.514", "N 3.181 3.643 44.576", "Ga -0.001 1.850 45.176", "Ga -1.589 4.600 45.176", "Al 3.181 1.846 45.184", "Ga 1.586 4.600 45.176"]}, "notes_on_the_results": {"warnings": ["The cell's built-in field acts on any carriers that the dopant frees, so its values depend on the layers' thickness."]}, "run_times": ["r²SCAN relaxation in our DFT code, 23 runs (144 atoms): 77 to 679 s each on 16 vCPUs (AMD EPYC, Intel Xeon).", "search of the dopant's sites with the learned potential PET-MAD (144 atoms): 192 s on 16 vCPUs (AMD EPYC).", "r²SCAN single point in our DFT code, 28 runs (4 to 144 atoms): 7 to 570 s each on 16 vCPUs (AMD EPYC).", "r²SCAN single point in our DFT code (144 atoms): 304 s on 32 vCPUs (AMD EPYC).", "run in our DFT code that needed a larger machine (144 atoms): 211 s on 16 vCPUs (AMD EPYC).", "HSE06 single point in our DFT code (144 atoms): 93 s on 60 vCPUs (AMD EPYC).", "HSE06 single point in our DFT code, 8 runs (144 atoms): 90 to 176 s each on 32 vCPUs (AMD EPYC).", "HSE06 single point in our DFT code (144 atoms): 199 s on 16 vCPUs (AMD EPYC).", "r²SCAN relaxation in our DFT code, 4 runs (432 atoms): 251 to 862 s each on 32 vCPUs (AMD EPYC).", "r²SCAN single point in our DFT code, 4 runs (432 atoms): 668 to 1,156 s each on 60 vCPUs (AMD EPYC, Intel Xeon).", "r²SCAN band edges of a bulk crystal in our DFT code, 4 runs (4 to 16 atoms): 6 to 23 s each on 16 vCPUs (AMD EPYC).", "HSE06 band edges of a bulk crystal in our DFT code, 2 runs (4 to 16 atoms): 10 to 40 s each on 16 vCPUs (AMD EPYC)."]}